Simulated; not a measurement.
{"material": "amorphous Ga₀.₉Si₀.₁O₁.₅₅ on GaN", "family": "amorphous insulators on GaN and silicon carbide", "design": {"channel": "GaN", "host": "Ga", "guest": "Si", "share": 0.1, "nitrogen": 0}, "what": "one cell of amorphous Ga₀.₉Si₀.₁O₁.₅₅", "formula": "Ga44O76Si5", "method": "Quenched from the melt with the learned potential PET-MAD, which also gave the vibrations, and relaxed with its cell in r²SCAN (our DFT code). The gap with vibrations is from one snapshot, so its difference from the gap at rest is noisy. A gap is at Γ. It passes over one filled level for every 20 anions, and up to as many empty ones that are spread over fewer than ten atoms. The optical permittivity is from r²SCAN in VASP.", "check_against_measurements": {"summary": "Barriers for holes were compared with 18 photoemission values from three groups, mostly of simple oxides on GaN. A change of insulator within one group's values was 0.63 eV off, against 1.03 eV for predicting no change, but among the metal oxides alone it was hardly better than predicting no change. Barriers for electrons failed the same check (1.6 eV off, no better than no change), and oxynitrides, the interface's own dipole and the other properties are unchecked.", "properties": {"barrier for holes": {"bar": "missed, with an error in a change of 0.63 eV, where 0.5 was allowed and predicting no change gives 1.03", "least_change_taken_as_resolved": "0.65 eV"}}, "failed": {"barrier for electrons": "an error in a change of 1.63 eV, against a bar of 0.50 and 1.60 for predicting no change"}}, "known_limit": "Against 12 measured cases on GaN and SiC, ten of this method's conduction edges were within about 0.8 eV, as often high as low. MgO's was about 3 eV too low, and that of an oxide of Al and Ti 1.5 eV too high. So a change in the barrier for electrons between insulators was no better than predicting none.", "caveats": ["By our own rule, a cell is partly crystallised if its cations' strongest Bragg peak is over half a perfect crystal's. Glassy ones have 0.15 to 0.4 of it, and some lie between.", "The hybrid's gaps of these glasses can miss those of real films by about 2 eV either way. Silica's is 9.9 eV against a measured 8.9 (Afanas'ev and Stesmans, 2000), and MgO's barriers on GaN are 2.3 eV for holes and 0.1 for electrons, against a measured 1.2 and 2.8 (Supardan and colleagues, 2019)."], "quench_ps": 14.7, "partly_crystallised": false, "density_g_cm3": 4.527, "optical_permittivity_zz": 3.149, "gap_ev": {"r2scan": 2.743, "hse06": 3.905, "dielectric_dependent_pbe0": 5.328, "dielectric_dependent_pbe0_with_vibrations": 5.081}, "cations": {"Ga": {"anions_around": 4.386, "median_bond_angstrom": 1.882}, "Si": {"anions_around": 4.0, "median_bond_angstrom": 1.612}}, "largest_force_left_ev_angstrom": 0.032, "structure_from_learned_potential": {"lattice_angstrom": [[11.794, 0.0, 0.0], [0.0, 11.794, 0.0], [0.0, 0.0, 11.794]], "sites_fractional": [["Ga", 0.4184, 0.3752, 0.1257], ["O", 0.2016, 0.6596, 0.0951], ["O", 0.7738, 0.1097, 0.7775], ["O", 0.2826, 0.0332, 0.8129], ["Ga", 0.6226, 0.2551, 0.072], ["O", 0.2114, 0.699, 0.4222], ["O", 0.0941, 0.133, 0.535], ["Ga", 0.579, 0.3572, 0.7885], ["O", 0.7333, 0.5425, 0.2039], ["Si", 0.6492, 0.3045, 0.5285], ["Ga", 0.289, 0.0182, 0.9868], ["O", 0.0852, 0.3897, 0.4277], ["O", 0.3261, 0.462, 0.6774], ["Ga", 0.4134, 0.5843, 0.3959], ["O", 0.1275, 0.6106, 0.6155], ["Ga", 0.376, 0.9988, 0.6969], ["O", 0.6419, 0.2481, 0.9036], ["O", 0.318, 0.0285, 0.1561], ["O", 0.5756, 0.4041, 0.0829], ["O", 0.7765, 0.8247, 0.4354], ["O", 0.1788, 0.9128, 0.9787], ["Ga", 0.4969, 0.7444, 0.6824], ["O", 0.691, 0.3564, 0.6524], ["Si", 0.673, 0.8607, 0.5256], ["O", 0.5289, 0.5235, 0.312], ["Ga", 0.6718, 0.5812, 0.3374], ["O", 0.5305, 0.3571, 0.4878], ["O", 0.9781, 0.9566, 0.3938], ["Ga", 0.6763, 0.9609, 0.1275], ["O", 0.7216, 0.9527, 0.6103], ["Ga", 0.5543, 0.513, 0.9732], ["Ga", 0.0789, 0.7234, 0.5043], ["O", 0.6679, 0.8997, 0.9842], ["Ga", 0.2424, 0.1236, 0.487], ["Ga", 0.9372, 0.9465, 0.079], ["O", 0.7574, 0.3057, 0.1764], ["Ga", 0.0135, 0.2621, 0.4857], ["Ga", 0.4364, 0.285, 0.3899], ["O", 0.3798, 0.6817, 0.2699], ["O", 0.4708, 0.6126, 0.7525], ["Ga", 0.0358, 0.982, 0.5368], ["Ga", 0.8041, 0.2348, 0.3119], ["Ga", 0.8494, 0.3761, 0.6888], ["O", 0.1492, 0.8665, 0.5397], ["O", 0.9863, 0.797, 0.0706], ["Ga", 0.0015, 0.6294, 0.7137], ["O", 0.7469, 0.5745, 0.4669], ["Ga", 0.2724, 0.5493, 0.0182], ["O", 0.1871, 0.0622, 0.3477], ["Ga", 0.9321, 0.7708, 0.9211], ["O", 0.6007, 0.726, 0.2798], ["O", 0.8427, 0.4632, 0.0307], ["O", 0.2768, 0.3973, 0.0532], ["O", 0.3645, 0.8852, 0.3785], ["Si", 0.3779, 0.5238, 0.7926], ["O", 0.8409, 0.3203, 0.834], ["Ga", 0.6561, 0.0729, 0.6767], ["O", 0.2136, 0.2543, 0.7117], ["Ga", 0.0735, 0.1386, 0.2639], ["O", 0.9794, 0.647, 0.3939], ["O", 0.8181, 0.9281, 0.1857], ["O", 0.6135, 0.7529, 0.5791], ["Ga", 0.2184, 0.6744, 0.2617], ["O", 0.9155, 0.2839, 0.5949], ["Ga", 0.1841, 0.1567, 0.8219], ["O", 0.7455, 0.0829, 0.3441], ["Ga", 0.4687, 0.0784, 0.1461], ["Ga", 0.8372, 0.9511, 0.3449], ["O", 0.012, 0.0779, 0.1253], ["O", 0.2768, 0.5736, 0.8679], ["O", 0.4608, 0.2273, 0.0942], ["O", 0.6305, 0.162, 0.5473], ["O", 0.0286, 0.126, 0.8534], ["O", 0.453, 0.4336, 0.8697], ["O", 0.4911, 0.1502, 0.3301], ["O", 0.155, 0.5253, 0.2649], ["O", 0.583, 0.9275, 0.4395], ["O", 0.3911, 0.6659, 0.5331], ["O", 0.3043, 0.482, 0.4396], ["O", 0.5405, 0.9392, 0.2061], ["O", 0.8305, 0.1539, 0.986], ["Si", 0.7729, 0.2106, 0.8762], ["Ga", 0.5098, 0.6321, 0.18], ["O", 0.3095, 0.2667, 0.4874], ["Ga", 0.849, 0.6831, 0.4791], ["Ga", 0.9256, 0.0237, 0.793], ["Ga", 0.6606, 0.7486, 0.9329], ["O", 0.9576, 0.9606, 0.6638], ["O", 0.8925, 0.5167, 0.7489], ["O", 0.5865, 0.6568, 0.0332], ["Ga", 0.5449, 0.9477, 0.8891], ["Ga", 0.6018, 0.0818, 0.4087], ["O", 0.38, 0.8461, 0.6508], ["O", 0.5634, 0.8053, 0.8214], ["O", 0.4832, 0.2694, 0.7058], ["O", 0.4467, 0.003, 0.99], ["O", 0.7384, 0.3138, 0.4262], ["O", 0.7996, 0.6835, 0.9065], ["O", 0.6329, 0.1073, 0.1167], ["O", 0.9161, 0.4271, 0.2508], ["O", 0.9019, 0.929, 0.9197], ["Ga", 0.2649, 0.5604, 0.5671], ["Ga", 0.1787, 0.283, 0.0744], ["O", 0.3665, 0.3606, 0.2738], ["O", 0.5282, 0.0277, 0.7534], ["Ga", 0.3028, 0.8148, 0.5097], ["O", 0.941, 0.7216, 0.5979], ["Ga", 0.2185, 0.3906, 0.3307], ["O", 0.1738, 0.8274, 0.2261], ["Ga", 0.3446, 0.3005, 0.6492], ["Ga", 0.0148, 0.5052, 0.3347], ["Ga", 0.1454, 0.8011, 0.0702], ["Ga", 0.2615, 0.9464, 0.2732], ["O", 0.2231, 0.1653, 0.978], ["O", 0.354, 0.051, 0.5567], ["O", 0.9535, 0.1988, 0.3477], ["O", 0.0365, 0.6958, 0.8441], ["O", 0.0387, 0.3163, 0.0267], ["Ga", 0.9825, 0.1827, 0.9958], ["O", 0.4195, 0.5427, 0.084], ["Si", 0.8128, 0.4401, 0.1611], ["O", 0.6613, 0.4845, 0.857], ["Ga", 0.8124, 0.5159, 0.8912], ["Ga", 0.505, 0.8425, 0.3214], ["O", 0.1633, 0.2643, 0.2317]]}, "structure_after_r2scan": {"lattice_angstrom": [[12.072, -0.171, -0.084], [-0.171, 11.764, 0.036], [-0.084, 0.036, 11.429]], "sites_fractional": [["Ga", 0.419, 0.3753, 0.1181], ["O", 0.2191, 0.672, 0.1003], ["O", 0.7701, 0.1097, 0.7751], ["O", 0.2756, 0.0188, 0.8166], ["Ga", 0.6209, 0.2632, 0.0721], ["O", 0.232, 0.705, 0.4486], ["O", 0.0779, 0.1416, 0.5297], ["Ga", 0.5787, 0.3551, 0.7889], ["O", 0.7428, 0.5513, 0.1974], ["Si", 0.6436, 0.2995, 0.5232], ["Ga", 0.2879, 0.0167, 0.9912], ["O", 0.0902, 0.3965, 0.428], ["O", 0.3221, 0.457, 0.6775], ["Ga", 0.4354, 0.5659, 0.4076], ["O", 0.1327, 0.6065, 0.6234], ["Ga", 0.3747, 0.9901, 0.7051], ["O", 0.6456, 0.2481, 0.9032], ["O", 0.3205, 0.0383, 0.1584], ["O", 0.5728, 0.4115, 0.0803], ["O", 0.7839, 0.8286, 0.4413], ["O", 0.1688, 0.9204, 0.9965], ["Ga", 0.4934, 0.7281, 0.6734], ["O", 0.6873, 0.3529, 0.6494], ["Si", 0.6752, 0.8532, 0.5292], ["O", 0.5413, 0.522, 0.3083], ["Ga", 0.6808, 0.5909, 0.3318], ["O", 0.5285, 0.353, 0.4811], ["O", 0.9759, 0.9789, 0.3714], ["Ga", 0.6733, 0.9666, 0.128], ["O", 0.715, 0.9462, 0.6213], ["Ga", 0.5493, 0.5205, 0.9648], ["Ga", 0.0877, 0.7223, 0.512], ["O", 0.6646, 0.9052, 0.9812], ["Ga", 0.2277, 0.1333, 0.5122], ["Ga", 0.9353, 0.9452, 0.0788], ["O", 0.758, 0.3146, 0.1704], ["Ga", 0.0062, 0.2736, 0.4791], ["Ga", 0.4355, 0.2743, 0.3816], ["O", 0.3967, 0.6853, 0.2837], ["O", 0.458, 0.6167, 0.7804], ["Ga", 0.0278, 0.9874, 0.525], ["Ga", 0.7997, 0.2348, 0.3066], ["Ga", 0.8417, 0.3807, 0.6841], ["O", 0.1355, 0.8746, 0.5332], ["O", 0.9836, 0.7956, 0.0783], ["Ga", 0.0087, 0.6227, 0.7202], ["O", 0.7592, 0.5773, 0.4636], ["Ga", 0.2691, 0.5502, 0.0267], ["O", 0.1846, 0.0635, 0.3578], ["Ga", 0.9313, 0.768, 0.923], ["O", 0.6084, 0.7298, 0.2767], ["O", 0.8511, 0.4707, 0.0243], ["O", 0.2735, 0.3971, 0.0614], ["O", 0.3671, 0.8935, 0.3754], ["Si", 0.3696, 0.5151, 0.8], ["O", 0.84, 0.3211, 0.8324], ["Ga", 0.6503, 0.0688, 0.6765], ["O", 0.2296, 0.2171, 0.6871], ["Ga", 0.0636, 0.1285, 0.276], ["O", 0.9914, 0.6537, 0.3944], ["O", 0.8127, 0.9266, 0.1798], ["O", 0.619, 0.7405, 0.5796], ["Ga", 0.2379, 0.6811, 0.2759], ["O", 0.912, 0.2947, 0.5901], ["Ga", 0.1815, 0.1438, 0.8175], ["O", 0.7434, 0.0804, 0.3412], ["Ga", 0.4716, 0.0805, 0.1491], ["Ga", 0.8328, 0.9521, 0.3405], ["O", 0.0097, 0.0772, 0.1253], ["O", 0.2636, 0.5533, 0.8701], ["O", 0.4637, 0.2286, 0.0888], ["O", 0.6232, 0.1562, 0.5425], ["O", 0.0273, 0.1222, 0.8458], ["O", 0.4491, 0.4243, 0.8717], ["O", 0.4918, 0.1426, 0.3236], ["O", 0.1646, 0.5348, 0.2673], ["O", 0.5843, 0.9175, 0.4416], ["O", 0.4189, 0.6373, 0.5485], ["O", 0.3072, 0.4823, 0.4376], ["O", 0.5422, 0.9411, 0.2109], ["O", 0.8331, 0.1522, 0.9864], ["Si", 0.7729, 0.2108, 0.8763], ["Ga", 0.5147, 0.6325, 0.1785], ["O", 0.3183, 0.2586, 0.4862], ["Ga", 0.861, 0.6861, 0.4807], ["Ga", 0.9166, 0.0238, 0.7851], ["Ga", 0.6622, 0.7544, 0.9266], ["O", 0.9424, 0.965, 0.6487], ["O", 0.8864, 0.5217, 0.7442], ["O", 0.5888, 0.6606, 0.0298], ["Ga", 0.5389, 0.9416, 0.8895], ["Ga", 0.6013, 0.0706, 0.3997], ["O", 0.3813, 0.8377, 0.6511], ["O", 0.5652, 0.8063, 0.812], ["O", 0.484, 0.2667, 0.7039], ["O", 0.4425, 0.995, 0.9913], ["O", 0.7313, 0.3114, 0.4201], ["O", 0.7961, 0.6886, 0.9017], ["O", 0.6329, 0.1134, 0.1184], ["O", 0.9209, 0.4373, 0.2493], ["O", 0.9007, 0.9251, 0.9152], ["Ga", 0.2707, 0.5715, 0.5633], ["Ga", 0.1782, 0.2774, 0.0766], ["O", 0.3673, 0.3589, 0.2704], ["O", 0.5215, 0.0302, 0.7534], ["Ga", 0.2924, 0.8586, 0.5148], ["O", 0.9515, 0.721, 0.6046], ["Ga", 0.2212, 0.3914, 0.3272], ["O", 0.1776, 0.8267, 0.2429], ["Ga", 0.3517, 0.304, 0.645], ["Ga", 0.025, 0.5125, 0.3318], ["Ga", 0.1395, 0.8002, 0.0829], ["Ga", 0.2609, 0.9576, 0.2769], ["O", 0.2263, 0.1662, 0.9734], ["O", 0.3178, 0.0214, 0.5602], ["O", 0.9462, 0.2094, 0.34], ["O", 0.0363, 0.6901, 0.8568], ["O", 0.0456, 0.3151, 0.0179], ["Ga", 0.9824, 0.1821, 0.9925], ["O", 0.4184, 0.5472, 0.0817], ["Si", 0.8185, 0.4487, 0.1579], ["O", 0.6573, 0.4866, 0.8513], ["Ga", 0.8057, 0.5238, 0.8861], ["Ga", 0.4984, 0.8323, 0.3203], ["O", 0.1579, 0.2605, 0.2381]]}, "run_times": ["r²SCAN and HSE06 on the channel's crystal in our DFT code (4 atoms): 11 s on 16 vCPUs (Intel Xeon).", "melt, quench and vibrations of the glass with PET-MAD, 6 runs (125 atoms): 2,671 to 3,158 s each on 4 vCPUs (AMD EPYC).", "r²SCAN relaxation of the glass in our DFT code, 6 runs (125 atoms): 157 to 601 s each on 16 vCPUs (AMD EPYC, Intel Xeon).", "levels of the glass in our DFT code, once with HSE06 and twice with dielectric-dependent PBE0, 6 runs (125 atoms): 372 to 672 s each on 16 vCPUs (AMD EPYC).", "melt and quench of the insulator on the channel with PET-MAD, 10 runs (307 atoms): 683 to 2,522 s each on 16 vCPUs (AMD EPYC, Intel Xeon).", "r²SCAN relaxation of the stack in our DFT code, 10 runs (397 atoms): 315 to 1,356 s each on 16 vCPUs (AMD EPYC, Intel Xeon)."]}